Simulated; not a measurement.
{"formula": "MgZn3S4", "space_group": "P-43m", "property": "phonon spectrum", "method": {"name": "harmonic phonons by finite displacements in r²SCAN", "program": "The DFT code for the forces and phonopy 4.13 for the interpolation, with our own scripts for the force constants and sums", "known_error": "In our tests of r²SCAN on insulators without moments, the highest optical frequency at Γ, without any longitudinal shift, was typically 1.3% from the measured one (91 crystals) and the entropy at 298 K 1.2% (62), with nine in ten within about 6 and 4%, but one soft polar mode was 30% too low."}, "notes": ["The force constants are from frozen waves at 6 distinct wavevectors, on a superlattice that is at least 18 Å across.", "The LO–TO splitting is from Born charges and ε∞ found by perturbation theory with r²SCAN.", "The optical frequencies at Γ are without the shift of the longitudinal modes.", "The sums over the modes are given whether or not the crystal survives to each temperature, and leave out anharmonicity and thermal expansion.", "An instability between the calculated wavevectors could be missed, as could a weak one to a uniform strain.", "The Debye temperature is that of a Debye spectrum with the same mean frequency, and can lie far from the usual one, which rests on the sound waves.", "The dispersion's lines are in the reciprocal axes of the conventional cell, and run from Γ up to the wave that doubles the primitive cell. A point with * is interpolated, which is least sure for the lowest branches, and can make a real mode imaginary. At ζ = 0 the longitudinal modes have their shift for that direction.", "The remaining notes are on the crystal's structure and ground state.", "The gap in r²SCAN is typically 20 to 30% too narrow, by our tests."], "values": {"has_imaginary_modes": false, "highest_frequency_cm-1": 402, "optical_frequencies_at_gamma_cm-1": [92, 92, 92, 108, 108, 108, 230, 230, 230, 278, 278, 278, 294, 294, 294, 316, 316, 318, 365, 365, 365], "highest_longitudinal_frequency_at_gamma_cm-1": 397, "frequencies_at_zone_boundary_cm-1": {"R": [70, 70, 70, 70, 70, 84, 84, 84, 195, 220, 220, 220, 274, 274, 274, 281, 281, 320, 320, 320, 327, 366, 366, 366], "X": [74, 74, 88, 88, 102, 116, 131, 131, 137, 184, 213, 213, 279, 279, 293, 294, 294, 296, 319, 328, 329, 361, 361, 402], "M": [74, 78, 86, 86, 108, 111, 111, 141, 169, 197, 199, 199, 272, 284, 288, 288, 288, 302, 322, 322, 329, 364, 364, 388]}, "dispersion_cm-1": {"(ζ, 0, 0)": {"ζ = 0": [0, 0, 0, 92, 92, 92, 108, 108, 108, 230, 230, 232, 278, 278, 294, 294, 294, 316, 316, 318, 319, 365, 365, 396], "ζ = 1/8*": [24, 24, 39, 93, 93, 94, 110, 110, 111, 227, 227, 228, 279, 279, 294, 294, 295, 310, 316, 318, 325, 364, 364, 397], "ζ = 1/4*": [47, 47, 76, 93, 93, 98, 118, 118, 118, 215, 222, 222, 280, 280, 294, 294, 295, 301, 317, 321, 327, 363, 363, 398], "ζ = 3/8*": [65, 65, 91, 91, 101, 106, 127, 127, 128, 196, 216, 216, 280, 280, 294, 294, 295, 296, 318, 326, 329, 361, 361, 401], "ζ = 1/2": [74, 74, 88, 88, 102, 116, 131, 131, 137, 184, 213, 213, 279, 279, 293, 294, 294, 296, 319, 328, 329, 361, 361, 402]}, "(ζ, ζ, 0)": {"ζ = 0": [0, 0, 0, 92, 92, 92, 108, 108, 108, 230, 230, 232, 278, 278, 294, 294, 294, 316, 316, 318, 319, 365, 365, 396], "ζ = 1/8*": [25, 39, 59, 92, 95, 96, 107, 112, 118, 223, 225, 226, 277, 279, 293, 294, 296, 307, 317, 318, 326, 364, 364, 397], "ζ = 1/4": [47, 69, 91, 96, 100, 106, 110, 122, 139, 208, 209, 217, 275, 280, 291, 292, 296, 301, 321, 321, 327, 363, 364, 396], "ζ = 3/8*": [65, 85, 92, 93, 94, 109, 117, 138, 161, 195, 200, 208, 274, 281, 286, 289, 294, 301, 322, 325, 326, 363, 364, 392], "ζ = 1/2": [74, 78, 86, 86, 108, 111, 111, 141, 169, 197, 199, 199, 272, 284, 288, 288, 288, 302, 322, 322, 329, 364, 364, 388]}, "(ζ, ζ, ζ)": {"ζ = 0": [0, 0, 0, 92, 92, 92, 108, 108, 108, 230, 230, 232, 278, 278, 294, 294, 294, 316, 316, 318, 319, 365, 365, 396], "ζ = 1/8*": [34, 34, 76, 91, 97, 97, 110, 110, 124, 222, 222, 224, 277, 277, 292, 295, 295, 304, 318, 318, 328, 364, 364, 396], "ζ = 1/4*": [57, 57, 86, 95, 95, 112, 112, 122, 159, 205, 209, 209, 278, 278, 285, 296, 296, 300, 320, 320, 329, 364, 364, 391], "ζ = 3/8*": [68, 68, 76, 85, 85, 92, 92, 107, 186, 212, 212, 212, 277, 277, 277, 288, 288, 308, 320, 320, 328, 365, 365, 378], "ζ = 1/2": [70, 70, 70, 70, 70, 84, 84, 84, 195, 220, 220, 220, 274, 274, 274, 281, 281, 320, 320, 320, 327, 366, 366, 366]}}, "density_of_states": {"bin_width_cm-1": 25, "percent_of_modes": [0, 1, 6, 15, 9, 4, 2, 3, 10, 0, 1, 20, 12, 5, 8, 4, 0]}, "mean_frequency_cm-1": 223, "mean_frequency_by_element_cm-1": {"Mg": 274, "Zn": 147, "S": 266}, "debye_temperature_of_the_mean_frequency_K": 427, "widest_gap_cm-1": 40, "branch_groups": [{"branches": 12, "range_cm-1": [0, 232], "kinetic_energy_percent": {"Zn": 64, "S": 25, "Mg": 11}}, {"branches": 9, "range_cm-1": [272, 329], "kinetic_energy_percent": {"S": 84, "Zn": 15}}, {"branches": 3, "range_cm-1": [361, 402], "kinetic_energy_percent": {"Mg": 52, "S": 47}}], "zero_point_energy_meV_per_atom": 41.4, "vibrational_free_energy_meV_per_atom": {"50 K": 41, "100 K": 38, "200 K": 23, "298 K": -2, "600 K": -118, "1000 K": -332}, "vibrational_entropy_J_per_K_mol_atoms": {"50 K": 2.7, "100 K": 8.6, "200 K": 19.9, "298 K": 28.3, "600 K": 44.7, "1000 K": 57.2}, "isochoric_heat_capacity_J_per_K_mol_atoms": {"50 K": 5.4, "100 K": 12.2, "200 K": 19.7, "298 K": 22.3, "600 K": 24.2, "1000 K": 24.7}, "isochoric_specific_heat_at_298_K_J_per_g_K": 0.512, "mean_on_site_force_constant_N_per_m": {"Mg": 125, "Zn": 107, "S": 149}, "rms_displacement_along_one_axis_at_298_K_Å": {"Mg": 0.105, "Zn": 0.105, "S": 0.094}, "rms_displacement_along_one_axis_at_0_K_Å": {"Mg": 0.058, "Zn": 0.048, "S": 0.05}}, "structure": {"cell": {"a": 5.458}, "sites": [["Mg", "1a", 0, 0, 0], ["Zn", "3c", 0, 0.5, 0.5], ["S", "4e", 0.2562, 0.2562, 0.2562]], "relaxed_in": "r²SCAN", "starting_structure": "a calculated one from the Materials Project"}, "ground_state": {"method": "r²SCAN", "program": "dft", "energy_above_hull_meV_per_atom": 19, "magnetic_order": "none"}, "notes_on_the_results": {"notes": ["The zone's boundary is listed only where a wave doubles the cell. The softest mode there has 75% of its kinetic energy on Zn and 25% on S. Zn moves furthest."]}, "run_times": {"this_property": ["r²SCAN single point, 5 runs (8 atoms, 128 k-points): 11 to 31 s each on 4 vCPUs (AMD EPYC), summing to 2.0 min.", "r²SCAN single point, 24 runs: from 9 s (16 atoms, 64 k-points) to 46 s (32 atoms, 32 k-points) on 16 vCPUs, summing to 9.3 min.", "r²SCAN DFPT permittivity and Born charges with their ground state (8 atoms, 5×5×5 k-mesh, further k-points of its own for the field's response): 17 s on 4 vCPUs (AMD EPYC).", "phonopy, phonon spectrum and thermal properties from given force constants (8 atoms): 2 s on 4 vCPUs (Intel Xeon).", "phonopy, phonon density of states from given force constants (8 atoms): 2 s on 4 vCPUs (Intel Xeon).", "phonopy, phonon dispersion from given force constants (8 atoms): 1 s on 4 vCPUs (Intel Xeon).", "Together these used 2.6 vCPU-hours."]}}